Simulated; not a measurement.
{"formula": "Sr2PuO5", "space_group": "C2/c", "property": "magnetic ground state among collinear orders", "method": {"name": "r²SCAN", "program": "dft", "known_error": "On compounds of Ce, Yb and the actinides in our tests, it told rightly whether a magnet has a net moment or is an antiferromagnet in 29 of 41, and gave moments to 30 of 43 that have no magnetic order."}, "notes": ["The moments are spins alone, and a site's is that within a sphere whose radius is about 0.4 of its atom's shortest bond.", "A label such as O1 counts that element's sites, in the structure's order.", "The values with spin–orbit coupling rest on a further run, with no atom moved and the spins started along c. All the others leave it out. A small change in an actinide's spin doesn't show that the coupling matters little.", "A partly filled 5f shell has several states in r²SCAN, and a calculation can end in one that is up to 0.1 eV per atom above the lowest, with another gap and another ranking of the magnetic orders.", "The moments on plutonium are the spins alone, without the orbital moment, which opposes the spin and is usually as large or larger. The real moments on plutonium, and their order, may be quite different, or they may vanish.", "r²SCAN puts the filled 5f levels of plutonium too high and the empty ones too low, so the real gap may be much wider than r²SCAN's, as it was by 1.5 to 2 eV in our tests of three dioxides.", "With spin–orbit coupling a gap in r²SCAN is usually too narrow, so it needn't be nearer the real one than the gap without."], "caution": "Some of these results are doubtful; see the notes after them.", "values": {"magnetic_order": "antiferromagnetic", "kind_of_order_is_decided_in_this_method": false, "net_moment_μB_per_formula_unit": 0.0, "site_moments_μB": {"Pu": [1.94, -1.94], "O1": [0.04, -0.04], "O2": [0.1, -0.1], "O3": [0.07, -0.07]}, "with_spin_orbit": {"sizes_of_spin_moments_μB": {"Pu": 1.75}}, "without_it_on_the_same_k_points": {"sizes_of_spin_moments_μB": {"Pu": 1.94}}, "list_of_orders": [{"order": "the ground state's order (spins opposed in none of the Pu–Pu pairs at 4.08 Å, all at 5.67 Å and half at 6.51 Å)", "energy_meV_per_magnetic_atom": -0.7}, {"order": "spins opposed in none of the Pu–Pu pairs at 4.08 Å, none at 5.67 Å and all at 6.51 Å", "energy_meV_per_magnetic_atom": -0.4}, {"order": "parallel spins", "energy_meV_per_magnetic_atom": 0}, {"order": "spins opposed in half of the Pu–Pu pairs at 4.08 Å, all at 5.67 Å and half at 6.51 Å", "energy_meV_per_magnetic_atom": 5.2}, {"order": "spins opposed in all of the Pu–Pu pairs at 4.08 Å, all at 5.67 Å and half at 6.51 Å", "energy_meV_per_magnetic_atom": 10.4}]}, "structure": {"cell": {"a": 11.718, "b": 5.67, "c": 8.163, "beta": 109.46}, "sites": [["Sr", "8f", 0.1688, 0.461, 0.3334], ["Pu", "4a", 0, 0, 0], ["O", "4e", 0, 0.1477, 0.25], ["O", "8f", 0.1316, 0.2206, 0.0262], ["O", "8f", 0.1365, 0.2459, 0.6014]], "relaxed_in": "r²SCAN", "starting_structure": "a calculated one from the Alexandria database"}, "ground_state": {"method": "r²SCAN", "program": "dft", "energy_above_hull_meV_per_atom": 0}, "notes_on_the_results": {"notes": ["By their coarse meshes of k-points, the list's energies can be several meV off.", "The magnetic order is undecided, since the lowest states are too close to rank with confidence. One of them has a net moment of 2.0 μB per formula unit, and the values are for another. Spins are parallel out to 4.08 Å, and opposed in all of the Pu–Pu pairs at 5.67 Å and in half at 6.51 Å. The spins form alternating (110) layers, 5.0 Å apart.", "This is the lowest state found from ten collinear starts. The list's distances and energies, per Pu, are from rougher runs with fewer k-points, on the structure relaxed from parallel spins. With the full k-points, and relaxed only where that promised a gain, this state lies 0.7 meV per Pu below parallel spins. Relaxing this order promised next to no gain, so its structure is the one to which the parallel start relaxed. The gap depends on the order: in r²SCAN and on the same k-points, another state, with a net moment of 2.0 μB per formula unit, has a gap that is 0.11 eV narrower. The list leaves out further states, from +5.4 up.", "The ground state's band edges weren't searched for again with spin–orbit coupling, so its gap with that may be too wide."]}}